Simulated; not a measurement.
{"formula": "CaTiF6", "space_group": "Fm-3m", "property": "large polarons", "method": {"name": "r²SCAN, by Fröhlich's model and Feynman's solution of it, from the band masses, the Born charges and the vibrations at Γ", "program": "dft", "known_error": "In our tests on six simple semiconductors and halides, the electrons' coupling lay within 20% of the value that follows from measurements in five (listed by Devreese, arXiv:cond-mat/0004497) and was half of it in CuCl (whose measured phonon we took from memory), and holes, edges of d or f bands and compounds of Pb, Bi or Po weren't tested."}, "notes": ["Masses are in electron masses, at the polar phonons' energy from each band edge, and α is the Fröhlich coupling. The model leaves out short-range forces, which can trap a carrier whatever its α.", "The remaining notes are on the crystal's structure and ground state.", "A measured crystal that otherwise matches it is reported with a distortion to a lower symmetry, which the calculated one lacks.", "The gap of a halide in r²SCAN is typically 25 to 35% too narrow, by our tests."], "caution": "Some of these results are doubtful; see the notes after them.", "values": {"electron_frohlich_coupling": null, "electron_polaron_binding_meV": null, "electron_polaron_mass_m_e": null, "hole_frohlich_coupling": null, "hole_polaron_binding_meV": null, "hole_polaron_mass_m_e": null, "mean_longitudinal_polar_phonon_meV": null}, "structure": {"cell": {"a": 8.241}, "sites": [["Ca", "4a", 0, 0, 0], ["Ti", "4b", 0.5, 0.5, 0.5], ["F", "24e", 0.2731, 0, 0]], "relaxed_in": "r²SCAN", "starting_structure": "a measured one from the Crystallography Open Database"}, "ground_state": {"method": "r²SCAN", "program": "dft", "energy_above_hull_meV_per_atom": 0, "magnetic_order": "none"}, "notes_on_the_results": {"notes": ["A vibration at Γ is too near zero to tell whether the crystal would distort. It lies at 16i cm⁻¹, and its kinetic energy is 100% F.", "ε∞ is 2.05. What follows is for the undistorted crystal, and leaves out any vibration that stays imaginary with the long wave's own field. By the others, 1/ε∞ − 1/ε₀, as a mean over directions, is 0.318. The longitudinal polar modes that screen most lie between 32 and 87 meV. Of all this, only ε∞ counts as a value.", "Electrons, at Γ: the conductivity mass is 6.8, and α uses ⟨√m⟩² = 7.5, over 3 bands. Summed over the polar modes, α is 13.37, and with a mean phonon of 61 meV the length √(ħ/2mω) is 2.9 Å. The polaron is bound by 1330 meV, and its mass is 3500. The bands' mixing, which is left out, would make the polaron heavier. By direction and band, the masses run from about 3.9 to 46 or more, so one mass stands for them only roughly. The polaron's binding and mass are unsure, since so strongly coupled a carrier may well trap itself and hop, which a large polaron's model doesn't describe. None of these numbers for the electrons counts as a value, since the crystal may distort.", "Holes, at Γ: the conductivity mass is 5.9, and α uses ⟨√m⟩² = 6.5, over 3 bands. Summed over the polar modes, α is 12.39, and with a mean phonon of 61 meV the length √(ħ/2mω) is 3.1 Å. The polaron is bound by 1170 meV, and its mass is 2200. The bands' mixing, which is left out, would make the polaron heavier. By direction and band, the masses run from about 3.2 to 45 or more, so one mass stands for them only roughly. The polaron's binding and mass are unsure, since so strongly coupled a carrier may well trap itself and hop, which a large polaron's model doesn't describe. None of these numbers for the holes counts as a value, since the crystal may distort.", "The remaining notes are on the crystal's structure and ground state.", "The crystal's relaxation began in space group R-3m with 8 atoms in the primitive cell, and ended within 0.03 Å of the higher symmetry of space group Fm-3m."]}, "run_times": {"this_property": ["r²SCAN DFPT Γ-point phonons, permittivity and Born charges with their ground state (8 atoms, 4×4×4 k-mesh): 1.8 min on 4 vCPUs (AMD EPYC).", "r²SCAN single point with band energies (8 atoms, 4×4×4 k-mesh, bands at 56 k-points): 4 s on 4 vCPUs (AMD EPYC).", "Together these used 7.3 vCPU-minutes."]}}